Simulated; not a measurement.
{"material": "amorphous Hf₄₉Si₃₉Zr₁₂ oxide", "family": "amorphous high-κ oxides", "design": {"base": "Hf", "second": "Zr", "second_percent": 12, "third": "Si", "third_percent": 39, "fourth": null, "fourth_percent": 0, "nitrogen": 0}, "nominal_atomic_percent": {"Hf": 16.33, "O": 66.67, "Si": 13.0, "Zr": 4.0}, "method": "The learned potential PET-MAD-S 1.6 cooled 6 melts of about 100 atoms (starting temperature 4100 to 4500 K) at 89 to 98 K/ps, with its pressure corrected to DFT's, to 45% of their starting temperature, and then to 300 K in a few ps. r²SCAN+rVV10 then relaxed each glass's atoms and volume at 0 K. Springs kept the hot anions from pairing. So fast a quench leaves more disorder than a real glass has, and the composition may really crystallise or unmix. VASP then calculated the cells in r²SCAN+rVV10 at one k-point, without spin. A cell counts as relaxed if no force is over 0.15 eV/Å. A learned potential proposes how the ions follow a strain or a field, and directions in which it slides are pinned. That can leave one cell's modulus a fifth too high. The moduli are Voigt's averages, an upper bound. Neighbours are counted within 1.32 times the cation's usual distance to its three nearest anions, and their means are over the cations. The mean bond length averages each kind of bond's median. The formation energy is from the elements' crystals and molecules, whose runs had their own cutoff and k-meshes, with no correction. The electrons' responses are plain r²SCAN's. The spectrum is of independent electrons on a finer mesh, with the empty bands raised by HSE06's shift. Tauc's line is fitted where α is 30,000 to 200,000 per cm, and no gap is given where it ends well below the cells' lowest transitions. The index is at 633 nm, from ε∞ in a finite field, with that spectrum's dispersion.", "check_against_measurements": {"summary": "Against measurements on dense films and bulk glasses of oxides and oxynitrides, this method's mean error, and its root-mean-square error in a change, were: density 1% low and 5% (45 cases); Young's modulus 18% low and 21% (29 cases); index 1% high and 3% (34 cases); dielectric constant κ 3% low and 37% (76 cases); Tauc gap 13% low and 23% (31 cases, and 1 with no value). Over amorphous materials of all sorts, they were 1% high and 2% for 50 bond lengths, and 1% high and 13% for 53 coordination numbers. No formation energy or thermal conductivity was compared.", "properties": {"density": {"bar": "met", "least_change_taken_as_resolved": "12%"}, "Young's modulus": {"bar": "missed, with an error in a change of 21% (23% among films), against a bar of 11% and 64% for predicting no change", "least_change_taken_as_resolved": "26%"}, "refractive index": {"bar": "missed, with an error in a change of 4.1% among films, against a bar of 3.5% and 19% for predicting no change", "least_change_taken_as_resolved": "7%"}, "dielectric constant κ": {"bar": "missed, with an error in a change of 37% (45% among films), against a bar of 15% and 90% for predicting no change", "least_change_taken_as_resolved": "57%"}, "Tauc gap": {"bar": "missed, with an error in a change of 23%, against a bar of 9% and 39% for predicting no change", "least_change_taken_as_resolved": "26%"}, "mean bond length": {"bar": "missed, with an error in a change of 2.7% among films, against a bar of 2% and 22% for predicting no change", "least_change_taken_as_resolved": "4%"}, "mean coordination number": {"bar": "missed, with an error in a change of 13% (15% among films), against a bar of 10% and 69% for predicting no change", "least_change_taken_as_resolved": "17%"}}}, "density_g_per_cm3": {"mean": 5.86, "standard_error": 0.078, "cells": 6}, "youngs_modulus_gpa": {"mean": 92.186, "standard_error": 2.992, "cells": 6}, "refractive_index": {"mean": 1.835, "standard_error": 0.014, "cells": 4}, "static_dielectric_constant": {"mean": 11.085, "standard_error": 0.442, "cells": 4}, "tauc_gap_ev": {"mean": 5.712, "standard_error": 0.05, "cells": 4}, "mean_coordination": {"mean": 5.27, "standard_error": 0.053, "cells": 6}, "mean_bond_length_angstrom": {"mean": 1.96, "standard_error": 0.004, "cells": 6}, "formation_energy_ev_per_atom": {"mean": -3.377, "standard_error": 0.007, "cells": 6}, "reuss_lower_bound_on_youngs_modulus_gpa": 74.856, "neighbours": {"Hf": {"O": {"number": 6.01, "median_distance_angstrom": 2.092}}, "O": {"Hf": {"number": 1.472, "median_distance_angstrom": 2.092}, "Si": {"number": 0.785, "median_distance_angstrom": 1.628}, "Zr": {"number": 0.378, "median_distance_angstrom": 2.137}}, "Si": {"O": {"number": 4.026, "median_distance_angstrom": 1.628}}, "Zr": {"O": {"number": 6.292, "median_distance_angstrom": 2.137}}}, "spectrum": {"note": "Near and below the gap it includes the defect states that so fast a quench leaves.", "photon_energy_ev": [4.7, 5.2, 5.7, 6.2, 6.7, 7.2, 7.7, 8.2, 8.7], "epsilon_2": [0.0, 0.0, 0.028, 0.228, 0.841, 1.76, 2.664, 3.311, 3.565]}, "notes_on_the_results": {"remarks": ["HSE06's highest filled and lowest empty levels at Γ, which may be a defect's, lie 6.05, 5.89, 5.60, 5.28 eV apart in the cells. It puts the six levels on each side of the gap 1.17 eV further apart, on average, than r²SCAN does.", "Tauc's line is fitted to the cells' mean r²SCAN spectrum of independent electrons, raised by that much, where α is 30,000 to 200,000 cm⁻¹. α first reaches 10,000 cm⁻¹ at 5.95 eV and 100,000 cm⁻¹ at 6.60 eV.", "The cells' own indices are 1.800, 1.824, 1.865, 1.849, and those cells' mean density is 5.835 g/cm³."]}, "run_times": ["melt and quench on the learned potential PET-MAD-S 1.6 (with VASP's single points, to correct its pressure), 6 runs (99 to 102 atoms): 5,709 to 7,127 s each on 4 vCPUs (AMD EPYC).", "r²SCAN+rVV10 relaxation in VASP, 6 runs (99 to 102 atoms): 304 to 971 s each on 16 vCPUs (AMD EPYC).", "r²SCAN response to a field in VASP, 4 runs (99 to 102 atoms): 1,502 to 1,985 s each on 16 vCPUs (AMD EPYC).", "r²SCAN response to a field in VASP (again, by damped steps, as the Born charges had missed their sum rule) (99 atoms): 3,483 s on 16 vCPUs (AMD EPYC).", "r²SCAN+rVV10 force constants in VASP, 4 runs (99 to 102 atoms): 409 to 1,217 s each on 16 vCPUs (AMD EPYC).", "r²SCAN+rVV10 elastic constants in VASP, 6 runs (99 to 102 atoms): 888 to 1,549 s each on 16 vCPUs (AMD EPYC, Intel Xeon).", "HSE06 levels in VASP, 4 runs (99 to 102 atoms): 180 to 236 s each on 16 vCPUs (AMD EPYC).", "r²SCAN optical spectrum in VASP, 4 runs (99 to 102 atoms): 550 to 723 s each on 16 vCPUs (AMD EPYC, Intel Xeon)."]}